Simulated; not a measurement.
{"formula": "Y4ZnN3", "space_group": "P6_3/mmc", "property": "phonon-limited electrical resistivity", "method": {"name": "An attempt at harmonic phonons and their coupling to each spin's electrons by linear response in PBEsol, without spin–orbit coupling", "program": "dft", "known_error": "It leaves out magnons and disorder of the spins, and in our tests it gave 0.24 to 0.79 times the measured resistivities of seven magnets that are ordered at 300 K, and Fe's current a polarisation of 21%, against 77% measured in a film (arXiv:2412.20531)."}, "notes": ["It's in PBEsol since we don't run r²SCAN's linear response on magnets."], "caution": "The crystal's structure or ground state is in some doubt; see the notes after the results.", "structure": {"cell": {"a": 3.477, "c": 26.244}, "sites": [["Y", "4e", 0, 0, 0.1582], ["Y", "4f", "1/3", "2/3", 0.0525], ["Zn", "2c", "1/3", "2/3", 0.25], ["N", "2a", 0, 0, 0], ["N", "4f", "1/3", "2/3", 0.6097]], "relaxed_in": "r²SCAN", "starting_structure": "a calculated one from the Open Quantum Materials Database"}, "values": {"resistivity_300K_microohm_cm": null}, "ground_state": {"method": "r²SCAN", "program": "dft", "energy_above_hull_meV_per_atom": 97, "magnetic_order": "ferromagnetic", "kind_of_order_is_decided_in_this_method": false}, "notes_on_the_results": {"notes": ["No value is given. Its moments change by 100% with the smearing and k-points of the linear response, so they are too fragile for it. For the linear response, the crystal was first relaxed again in PBEsol, where its volume is 2.5% smaller. The moments within its atoms' spheres are 14% below the ground state's, and its net moment is 0.59 μB per formula unit, against the ground state's 0.66.", "The remaining notes are on the crystal's structure and ground state.", "The magnetic order is undecided, since a rougher run with opposed spins, which are slight within the atomic spheres, ended near or below parallel spins and wasn't followed up. DFT often gives a metal weak moments that the real one lacks, so this one's may not be real."]}, "run_times": {"this_property": ["PBEsol single point, 2 runs (16 atoms, spin-polarised): 16 s (49 k-points) and 62 s (392 k-points) on 4 vCPUs (Intel Xeon).", "PBEsol relaxation (16 atoms, 242 k-points, spin-polarised, 5 steps): 27 s on 16 vCPUs (Intel Xeon).", "PBEsol DFPT electron–phonon coupling with its ground state and Boltzmann resistivity, stopped early after an imaginary phonon (16 atoms, 128 k-points, 16-point q-mesh, spin-polarised): 14 min on 60 vCPUs (Intel Xeon).", "Together these used 14 vCPU-hours."]}}